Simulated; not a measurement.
{"formula": "C8H5NO8U", "space_group": "C2/c", "property": "spin–orbit splittings at the band edges", "method": {"name": "r²SCAN with spin–orbit coupling", "program": "dft", "known_error": "In our tests on 11 semiconductors with no atom heavier than tellurium, r²SCAN's split-off energies were typically 5% under the measured ones (in Carrier and Wei, arXiv:cond-mat/0403409), while its gaps are usually too narrow, and its spin splittings have had only one test against measurement (Sakano et al., arXiv:1205.3005)."}, "notes": ["The bands, and so the gap, were made self-consistent with spin–orbit coupling, with no atom moved.", "The crystal has an inversion, which with time reversal keeps every level twofold, so no band's spins are split.", "Coordinates of k are in the reciprocal axes of the conventional cell.", "The remaining notes are on the crystal's structure and ground state.", "Where empty 5f levels set the gap, that in r²SCAN+rVV10 can be far narrower than a hybrid functional's, and we haven't tested it against measurement.", "With spin–orbit coupling a gap in r²SCAN+rVV10 is usually too narrow, so it needn't be nearer the real one than the gap without."], "values": {"r²SCAN_gap_without_the_coupling_eV": 2.54, "r²SCAN_gap_with_the_coupling_eV": 2.26, "valence_top_at": "Γ", "conduction_bottom_at": "near k = (0, 0.75, 0)", "valence_spin_splitting_meV": 0, "valence_spin_splitting_coefficient_α_eV_Å": 0, "conduction_spin_splitting_meV": 0, "conduction_spin_splitting_coefficient_α_eV_Å": 0}, "structure": {"cell": {"a": 10.338, "b": 11.804, "c": 8.694, "beta": 106.49}, "sites": [["N", "4e", 0, 0.0277, 0.25], ["H", "4e", 0, 0.9405, 0.25], ["H", "8f", 0.2068, 0.0292, 0.3532], ["H", "8f", 0.215, 0.2432, 0.3531], ["U", "4e", 0, 0.6258, 0.25], ["C", "4e", 0, 0.2574, 0.25], ["C", "4e", 0, 0.3843, 0.25], ["C", "8f", 0.1183, 0.0817, 0.308], ["C", "8f", 0.1205, 0.1985, 0.3082], ["C", "8f", 0.2219, 0.1921, 0.9691], ["O", "8f", 0.0711, 0.3658, 0.5868], ["O", "8f", 0.1101, 0.4362, 0.2713], ["O", "8f", 0.1184, 0.192, 0.8509], ["O", "8f", 0.2171, 0.392, 0.9579]], "relaxed_in": "r²SCAN+rVV10", "starting_structure": "a measured one from the Crystallography Open Database"}, "ground_state": {"method": "r²SCAN+rVV10", "program": "dft", "energy_above_hull_meV_per_atom": 162, "magnetic_order": "none"}, "notes_on_the_results": {"notes": ["Without the coupling, neither edge is a threefold level that lies clear of the other bands, so no split-off energy is given.", "The remaining notes are on the crystal's structure and ground state.", "Its volume ends 6% smaller than in the measured structure from which it began. The calculation leaves out thermal and zero-point expansion."]}, "run_times": {"this_property": ["r²SCAN single point (46 atoms, 18 k-points): 19 s on 4 vCPUs (AMD EPYC).", "r²SCAN single point (46 atoms, 100 k-points): 30 s on 16 vCPUs (AMD EPYC).", "r²SCAN single point with band energies, 2 runs (46 atoms, 18 k-points): 15 s (bands at 30 k-points) and 27 s (bands at 68 k-points) on 16 vCPUs (AMD EPYC).", "r²SCAN+SOC single point with band energies (46 atoms, 18 k-points, with a search for the band edges over many further k-points): 20 min on 16 vCPUs (AMD EPYC).", "Together these used 5.7 vCPU-hours."]}}